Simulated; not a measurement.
{"formula": "InTe", "space_group": "R3m", "property": "point defect", "of": {"defect": "F on Te's site", "site": ["Te", "3a", 0, 0, 0.4894]}, "method": {"name": "HSE06 supercell at one k-point, with the atoms held where r²SCAN+rVV10 left them after a search in PBEsol, and corrected for its size", "program": "VASP 6.6.1, with our DFT code for the band gap and the permittivities, and pydefect 0.10.1 for the correction"}, "notes": ["Charges from +1 to −3 were calculated, in a supercell of 48 atoms whose images lie 12.6 Å apart. There, at one mean-value k-point, away from Γ, VASP relaxed 21 defect structures with PBEsol, and then, with r²SCAN+rVV10, the best at each charge that the defect held. A relaxation stops, often at its first step in the second functional, once it is predicted to gain under 4 meV more in the first or 8 meV in the second, and that gain is counted. One that runs out of steps may have up to 50 meV left. The size correction (after Kumagai and Oba) uses a static permittivity of 8.7 to 11.7 by axis. Of two sites it is on the one that is lowest at a charge of +1, by 0.01 eV in PBEsol. Its other charges were started only there, and on another site its levels may differ.", "Only the nearest neighbours are listed, so longer bonds may be left out.", "The remaining notes are on the crystal's structure and ground state.", "Without spin–orbit coupling, a narrow gap in r²SCAN+rVV10 of a compound of Sb, Te, Hg or Tl can be too wide as well as too narrow."], "structure": {"cell": {"a": 4.312, "c": 26.659}, "sites": [["In", "3a", 0, 0, 0], ["In", "3a", 0, 0, 0.1042], ["Te", "3a", 0, 0, 0.2816], ["Te", "3a", 0, 0, 0.4894]], "relaxed_in": "r²SCAN+rVV10", "starting_structure": "a calculated one from the Open Quantum Materials Database"}, "values": {"host_band_gap_eV": 1.02, "stable_charges": [1, -1], "transition_levels": [{"charges": "+1/-1", "above_valence_band_eV": 0.4, "below_conduction_band_eV": 0.61}]}, "ground_state": {"method": "r²SCAN+rVV10", "program": "our DFT code", "energy_above_hull_meV_per_atom": 0, "magnetic_order": "none"}, "notes_on_the_results": {"notes": ["VASP then ran HSE06 on five of the defect's structures and on the perfect cell, with the atoms held. Those are the states that were stable in r²SCAN or might become so, and the hybrid hasn't tested any other charge. The valence-band top is the perfect cell's highest level, moved by r²SCAN's step from its k-point to the true top, and the gap of 1.0 eV is HSE06's by our DFT code. These values leave out spin–orbit coupling, which narrows the ground state's gap by 0.10 eV.", "As the Fermi level rises through the gap, the defect's charge goes from +1 to −1. (+1/−1) lies 0.40 eV above the valence-band top and 0.61 eV below the conduction-band bottom. It takes more than one electron at once (negative U), and there the charge 0 lies 0.23 eV higher.", "Counting from the valence-band top, the study from r²SCAN+rVV10's energies, in the same gap, has (+1/−1) at 0.26 eV.", "At a charge of +1, it has 2 In at 2.25 Å, where Te had 3 In at 2.85 Å (of which 1 In is now 3.19 Å away), and lies 1.2 Å off the site. At a charge of −1, it has 2 In at 2.15 to 2.25 Å, where Te had 3 In at 2.85 Å (of which 1 In is now 3.30 Å away), and lies 1.3 Å off the site, and 2 In atoms have moved 0.6 to 0.7 Å towards the defect's site."], "on_the_method": {"known_error": "Twenty donors' levels were 0.13 eV from measured ones on average, but the eight deeper than 0.1 eV were 0.3 off and the worst 1.2."}}, "run_times": {"this_property": ["Our DFT code, r²SCAN single point, 2 runs (4 atoms): 6 s (81 k-points) and 9 s (338 k-points) on 4 vCPUs (AMD EPYC).", "Our DFT code, r²SCAN single point with band energies, 2 runs (4 atoms, 196 k-points): 8 s (bands at 9 k-points) and 13 s (bands at 88 k-points) on 4 vCPUs (AMD EPYC).", "Our DFT code, HSE06 single point with band energies (4 atoms, 100 k-points, bands at 2 k-points): 32 s on 16 vCPUs (AMD EPYC).", "Our DFT code, r²SCAN single point with band energies (4 atoms, 196 k-points, bands at 4 k-points): 9 s on 4 vCPUs (Intel Xeon).", "Our DFT code, r²SCAN DFPT Γ-point phonons, permittivity and Born charges with their ground state (4 atoms, 338 k-points, further k-points of its own for the field's response): 52 s on 16 vCPUs (AMD EPYC).", "pydefect, finite-size charge corrections, 25 runs: 1 to 4 s each on 4 vCPUs, summing to 64 s.", "Its runs, timed or not, include those on the perfect crystal, and the semilocal search for the defect's structures."]}}